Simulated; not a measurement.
{"formula": "CuAuSn6", "space_group": "C2/m", "property": "Mössbauer parameters", "of": {"nucleus": "197Au"}, "method": {"name": "r²SCAN", "program": "dft", "known_error": "Those of linear gold(I) were 11 to 38% too small, and those of square-planar gold(III) up to 1.9 mm/s off, most of all where the measured one is near zero."}, "notes": ["Spin–orbit coupling is left out, which can move the gradients at and beside Au and Sn. In our tests it moved some heavy elements' by next to nothing, and Bi's in Bi₂Se₃ by over half.", "The line was fitted to shifts from −1.47 to +2.45 mm/s, so one outside that range may be further off.", "The remaining notes are on the crystal's structure and ground state.", "r²SCAN puts grey tin, the reference for Sn, about 0.1 eV per atom too far below white tin, the metal (against the real difference in Mehl et al., arXiv:2010.07168). So a metal's formation energy can be about 0.1 eV too high for each Sn atom, as our fit to measured intermetallics also finds, with a wide scatter. That changes its energy above the hull only where elemental Sn is a competing phase."], "values": {"sites": {"Au": {"isomer_shift_mm_per_s": null, "quadrupole_splitting_mm_per_s": 0.88, "Vzz_1e21_V_per_m2": 8.15, "asymmetry": 0.33, "Vzz_axis": "at 72° to its shortest bond (to Sn)"}}}, "structure": {"cell": {"a": 13.503, "b": 9.465, "c": 9.475, "beta": 135.51}, "sites": [["Cu", "4e", 0.25, 0.25, 0], ["Au", "4f", 0.25, 0.25, 0.5], ["Sn", "4i", 0.151, 0, 0.5019], ["Sn", "4i", 0.1611, 0, 0.8267], ["Sn", "8j", 0.0108, 0.3422, 0.8552], ["Sn", "8j", 0.1577, 0.3437, 0.6655]], "relaxed_in": "r²SCAN", "starting_structure": "a calculated one from the Alexandria database"}, "ground_state": {"method": "r²SCAN", "program": "dft", "energy_above_hull_meV_per_atom": 104, "magnetic_order": "none"}, "notes_on_the_results": {"notes": ["The parameters are for atoms at rest. Velocities are for the γ ray of 77.3 keV. The splitting has the sign of eQVzz, for the ground level's tabulated quadrupole moment Q of +547 mb (Stone, IAEA, INDC(NDS)-0833, 2021).", "At Au the isomer shift comes out as +3.87 mm/s.", "By Löwdin's projections in the DFT code, Au's d orbitals hold 9.54 electrons, and dxy + dx²−y² − (dxz + dyz)/2 − dz² is −0.04, with z along the axis of Vzz. These counts move charge from anions to cations, so they compare only between sites with like neighbours, and to about 0.03 electron. A positive imbalance makes Vzz more positive, but uneven p orbitals, which aren't counted, often outweigh it.", "The isomer shift is against a source in Pt, from the density at the nucleus by a straight line that is fitted to the measured shifts of 12 sites. It misses those by nearly a fifth of their range, so the shift isn't given as a value."]}, "run_times": {"this_property": ["r²SCAN single point with electric field gradients (16 atoms, 500 k-points): 48 s on 16 vCPUs (Intel Xeon).", "r²SCAN single point with electric field gradients on a coarser k-mesh as a check (16 atoms, 6×6×6 k-mesh): 2.1 min on 4 vCPUs (Intel Xeon).", "r²SCAN single point (16 atoms, 6×6×6 k-mesh): 61 s on 16 vCPUs (Intel Xeon).", "Together these used 38 vCPU-minutes."]}}